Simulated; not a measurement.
{"formula": "B2S3", "space_group": "R-3c", "property": "orbital make-up of the electronic states", "method": {"name": "r²SCAN+rVV10, with Löwdin's projections of the states", "program": "our DFT code", "known_error": "In our tests on 61 crystals, our DFT code and VASP agreed within 0.05 eV on a centre and 1 point on a share nine times in ten, but another choice of orbitals often changes a share by 10 to 60% of itself, and typically moves a centre by 0.1 eV, or by 0.3 for an early metal's d and 0.7 for a metal's p."}, "notes": ["Our DFT code projects the states on free atoms' orbitals, made orthogonal by Löwdin's method, and our own script averages over energy, so counts and shares are approximate.", "A shell's centre is the mean energy of the middle 80% of its filled states, over all its element's atoms, and its marks are the means around their 10% and 90% points. Its count includes its share of the bonds, so a formally empty shell has one too.", "Energies are from the valence-band top, and states are counted down to −17 eV. A shell may have gaps between its marks, so its centre is a mean and needn't be a level. Weight in a distant band can pull a mark far out, and the centre too.", "The shares of the highest filled and the lowest empty state are means over any states that are degenerate with them. Those within 0.3 eV can differ, since a flatter band nearby can outweigh that state.", "The rest of the states lies in shells that aren't named, such as most elements' outer s, or in no orbital, as between the atoms.", "The remaining notes are on the crystal's structure and ground state.", "The gap in r²SCAN+rVV10 is typically 20 to 30% too narrow, by our tests."], "structure": {"cell": {"a": 5.438, "c": 20.955}, "sites": [["B", "12c", 0, 0, 0.0838], ["S", "18e", 0.3309, 0, 0.25]], "relaxed_in": "r²SCAN+rVV10", "starting_structure": "a calculated one from the Open Quantum Materials Database"}, "values": {"filled_shells": {"B 2p": {"electrons_per_atom": 2.3, "centre_eV": null, "lower_mark_eV": null, "upper_mark_eV": -1.3}, "S 3p": {"electrons_per_atom": 4.2, "centre_eV": -2.65, "lower_mark_eV": -6.9, "upper_mark_eV": -0.5}}, "shares_within_0.3_eV_of_the_valence_band_top_percent": {"S 3p": 88, "B 2p": 7, "the rest": 5}, "shares_within_0.3_eV_of_the_conduction_band_bottom_percent": {"B 2p": 89, "S 3p": 7, "the rest": 4}, "shares_of_the_highest_filled_state_percent": {"S 3p": 83, "B 2p": 9, "the rest": 7}, "shares_of_the_lowest_empty_state_percent": {"B 2p": 96, "S 3p": 1, "the rest": 4}}, "ground_state": {"method": "r²SCAN+rVV10", "program": "our DFT code", "energy_above_hull_meV_per_atom": 79, "magnetic_order": "none"}, "notes_on_the_results": {"notes": ["Part of B 2p lies far down, among the s bands, which pull its lower mark down to −13.1 eV, and can pull its centre too, which comes out at −5.84 eV, so neither is given as a value.", "The remaining notes are on the crystal's structure and ground state.", "The crystal lies 79 meV per atom above another structure of this formula, a measured one (COD 1510827) in space group P2_1/c."]}, "run_times": {"this_property": ["Our DFT code, r²SCAN+rVV10 single point with density of states (10 atoms, 6×6×6 k-mesh, 12×12×12 k-mesh for the density of states): 12 s on 16 vCPUs (Intel Xeon)."]}}